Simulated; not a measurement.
{"formula": "BN", "space_group": "F-43m", "property": "a dopant's or impurity's charge states, levels and formation energy", "of": {"defect": "C on B's site"}, "series": ["Guests on B's site in BN (F-43m)", "C on B's site in different crystals"], "results": {"r²SCAN": {"method": {"name": "r²SCAN supercell at one k-point, searched from several starting structures in PBEsol, corrected for its size, and set against HSE06's band edges, with the energies of the states that are stable or nearly so from a larger supercell of 280 atoms", "program": "VASP 6.6.1 for the supercells and the alignment of the band edges, and our DFT code for the host's permittivities, gap in HSE06 and competing phases, with our own scripts for the search, the relaxations and the size correction", "known_error": "As it's run here, 16 levels of single donors were 0.12 eV from measured ones on average, or 39% of their mean depth. It gave no value for 4 more, which may be the harder ones. The tests of the method as it's run here weren't blind: the calculation, and our rules for which values count, were refined after results on those cases had been seen, though nothing was fitted to them. With earlier builds and no larger supercell, a blind test missed our pass mark on 20 donors, whose depths were 0.15 eV from measured ones on average (75% of the mean depth). Formation energies were checked only for 8 interstitial 3d metals in Si, and were 0.43 eV (16%) from measured ones on average, and mostly too low.", "formation_energies": "They are VASP's, all shifted by under 0.01 eV, which is our DFT code's difference from it on single points at a charge of +1, each with its own elements. That is because VASP's PAW files here are lighter."}, "values": {"host_band_gap_in_HSE06_eV": 5.79, "stable_charges": [1, 0, -1], "transition_levels": [{"charges": "+1/0", "above_valence_band_eV": 5.22, "below_conduction_band_eV": 0.57}, {"charges": "0/-1", "above_valence_band_eV": 5.26, "below_conduction_band_eV": 0.53}], "formation_energy_with_fermi_level_at_valence_band_top_eV": {"+1": 0.02, "0": 5.24, "-1": 10.5}, "formation_energy_with_fermi_level_in_mid_gap_eV": 2.92, "growth_for_these_energies": {"favours_the_defect": "most", "chemical_potentials_from_elements_at_0_K_eV": {"C": 0.0, "B": -1.6}, "in_equilibrium_with": ["elemental C", "N₂ gas at 1000 K and 1 bar"]}, "unpaired_electrons": {"+1": 0, "0": 1, "-1": 0}, "capture_of_a_carrier": {"charge_before": 0, "captures": "hole", "zero_phonon_line_eV": 5.22, "relaxation_energy_eV": 1.93, "mean_phonon_energy_meV": 80, "huang_rhys_factor": 24.2, "classical_barrier_to_nonradiative_capture_eV": 1.41, "emission_peak_if_radiative_eV": 3.29, "emission_width_at_300_K_eV": 0.97}}, "bader_charges": {"method": "Bader's partition of r²SCAN's density in our DFT code, on VASP's structures and spins, in units of e. They are usually much smaller than formal charges.", "by_the_cell's_charge": {"+1": {"guest": 1.11, "atom_that_it_replaces": 2.26, "nearest_neighbours": [{"element": "N", "count": 4, "mean_charge": -1.78, "in_the_perfect_crystal": -2.26}]}, "0": {"guest": 0.93, "atom_that_it_replaces": 2.26, "nearest_neighbours": [{"element": "N", "count": 3, "mean_charge": -1.87, "in_the_perfect_crystal": -2.26}]}, "−1": {"guest": 0.41, "atom_that_it_replaces": 2.26, "nearest_neighbours": [{"element": "B", "count": 1, "mean_charge": 2.15, "in_the_perfect_crystal": 2.26}, {"element": "N", "count": 3, "mean_charge": -1.88, "in_the_perfect_crystal": -2.26}]}}}, "second_code": {"method": "Our DFT code repeated the stable states in r²SCAN as single points on VASP's structures and spins, with its own PAW files and its own energies of the elements. It then searched each for a lower electronic state, with the spin free and the atoms held. The structures, the band edges, any change in a larger supercell and any hydrogen-like estimate are taken from the first calculation, so those aren't checked.", "levels_above_valence_band": {"(+1/0)": {"VASP_eV": 5.22, "dft_eV": 5.23, "difference_as_percent_of_the_gap": 0.1}, "(0/−1)": {"VASP_eV": 5.26, "dft_eV": 5.23, "difference_as_percent_of_the_gap": -0.4}}, "formation_energy_from_the_elements_in_mid_gap": {"VASP_eV": 4.52, "dft_eV": 4.51, "difference_as_percent": -0.1}, "search_by_charge": {"+1": "It found no state more than 0.05 eV lower.", "0": "It found no state more than 0.05 eV lower.", "−1": "It found no state more than 0.05 eV lower."}}, "g0w0": {"method": "Our DFT code ran G₀W₀ from r²SCAN, without spin–orbit coupling, on the host's own cell, with a k-mesh of 6×6×6, and on the defect's closed shells, with the supercell's 128 sites and one k-point. A closed shell's quasiparticle gives the level with the atoms held, and our own code corrects that for the cell's size, taking its charge as a point. VASP's energy of the relaxation that follows is added where an electron leaves, and subtracted where one arrives. A level that takes several electrons at once is the mean of its steps. These levels weren't converged in the cell's size or checked against measurements, and a d or f level can depend strongly on the functional from which G₀W₀ starts.", "host's_gap_eV": 6.64, "levels": {"(0/−1)": {"r²SCAN's_level_as_percent_of_HSE06's_gap": 91, "G₀W₀'s_level_above_its_valence_band_eV": 5.47, "as_percent_of_its_gap": 82, "steps": [{"from_charge": -1, "to_charge": 0, "G₀W₀'s_level_with_the_atoms_held_eV": 2.67, "r²SCAN's_relaxation_energy_eV": 2.88, "change_in_a_larger_supercell_eV": -0.08}]}}}}, "HSE06": {"method": {"name": "HSE06 supercell at one k-point, with the atoms relaxed from where r²SCAN left them after a search in PBEsol, and corrected for its size, with r²SCAN's changes of energy in a larger supercell of 280 atoms", "program": "Our DFT code, after the semilocal runs in VASP 6.6.1, with our own scripts for the search, the relaxations and the size correction", "known_error": "As it's run here, 19 levels of single donors were 0.10 eV from measured ones on average, or 32% of their mean depth. It gave no value for 1 more, which may be the harder ones. The tests of the method as it's run here weren't blind: the calculation, and our rules for which values count, were refined after results on those cases had been seen, though nothing was fitted to them. With an earlier build of VASP, no larger supercell and the atoms held, a blind test missed our pass mark on 20 donors, whose depths were 0.13 eV from measured ones on average (59% of the mean depth)."}, "values": {"host_band_gap_eV": 5.79, "stable_charges": [1, -1], "transition_levels": [{"charges": "+1/-1", "above_valence_band_eV": 5.15, "below_conduction_band_eV": 0.64}]}, "second_code": {"method": "For a random sample, VASP repeated this study in HSE06 with its own PAW files, from the same structures of r²SCAN's, which it relaxed. It shares the host's gap, the step from the supercell's k-point to the valence-band top, the permittivity and r²SCAN's changes in a larger supercell. It tried only the spins that r²SCAN had, and made no search for a lower state.", "levels_above_valence_band": {"(+1/−1)": {"dft_eV": 5.15, "VASP_eV": 5.17, "difference_as_percent_of_the_gap": 0.3}}, "formation_energy_from_the_elements_in_mid_gap": {"dft_eV": 4.54, "VASP_eV": 4.54, "difference_as_percent": 0.0}}}, "DD-RSH-CAM": {"method": {"name": "DD-RSH-CAM supercell at one k-point, with the atoms relaxed from where r²SCAN left them after a search in PBEsol, and corrected for its size, with r²SCAN's changes of energy in a larger supercell of 280 atoms", "program": "Our DFT code, after the semilocal runs in VASP 6.6.1, with our own scripts for the search, the relaxations and the size correction", "known_error": "As it's run here, 20 levels of single donors were 0.15 eV from measured ones on average, or 50% of their mean depth, and mostly too deep. The tests of the method as it's run here weren't blind: the calculation, and our rules for which values count, were refined after results on those cases had been seen, though nothing was fitted to them. With an earlier build of VASP, no larger supercell and the atoms held, a blind test missed our pass mark on 17 donors, whose depths were 0.19 eV from measured ones on average (79% of the mean depth)."}, "values": {"host_band_gap_eV": 6.54, "stable_charges": [1, -1], "transition_levels": [{"charges": "+1/-1", "above_valence_band_eV": 5.65, "below_conduction_band_eV": 0.9}]}, "second_code": {"method": "For a random sample, VASP repeated this study in DD-RSH-CAM with its own PAW files, from the same structures of r²SCAN's, which it relaxed. It shares the host's gap, the step from the supercell's k-point to the valence-band top, the permittivity and r²SCAN's changes in a larger supercell. It tried only the spins that r²SCAN had, and made no search for a lower state.", "levels_above_valence_band": {"(+1/−1)": {"dft_eV": 5.64, "VASP_eV": 5.66, "difference_as_percent_of_the_gap": 0.2}}}}}, "agreement": "The functionals r²SCAN, HSE06 and DD-RSH-CAM agree that this defect can turn positive (a donor level) or negative (an acceptor level), but not on its charges: in r²SCAN it is stable at a charge of +1, 0 and −1; in HSE06 and DD-RSH-CAM at +1 and −1. A level counts here however deep it is, and needn't dope the crystal. The one level that can be compared is (+1/−1): HSE06 and DD-RSH-CAM put it 89% and 86% of the way up their gaps, and differ by 3% of the gap. These results aren't independent: the hybrids start from r²SCAN's structures and spins, or from each other's, and try no other charge, and r²SCAN takes HSE06's band edges.", "formation_energy_from_the_elements_in_mid_gap": {"about": "The guest comes from its element at 0 K, and any atom that it replaces returns to its own, so no compound limits their chemical potentials. The Fermi level is in the middle of HSE06's gap, and each method has its own lowest charge there. The elements have r²SCAN's structures and magnetic orders in each method, but for weak moments and moves worth under 0.05 eV, and any change that r²SCAN found in a larger supercell is added in each. Unless it's noted otherwise, the r²SCAN and rev-vdW-DF2 values are VASP's, shifted by our DFT code's difference from it on single points in r²SCAN. The HSE06 value comes from the same code and supercells as its levels, with no dispersion forces. The rev-vdW-DF2 value comes from single points in VASP on r²SCAN's structures and spins, at each charge within 0.5 eV of the lowest in r²SCAN. HSE06's and rev-vdW-DF2's formation energies haven't been checked against measurements.", "r²SCAN": {"program": "VASP, shifted towards our DFT code", "charge": 1, "energy_eV": 4.51}, "HSE06": {"program": "our DFT code", "charge": 1, "energy_eV": 4.54, "by_charge_with_fermi_level_at_valence_band_top_eV": {"+1": 1.64, "−1": 11.94}}, "rev-vdW-DF2": {"program": "VASP, shifted towards our DFT code", "charge": 1, "energy_eV": 4.38}, "agreement": {"on_the_sign": "they agree", "spread_eV": 0.16, "spread_as_percent_of_the_mean_size": 4}}, "explaining_quantities": {"about": "These are for the first supercell, and the charges that came out stable, except those whose energy is only an estimate. Each functional relaxes from the last one's structure, and stops once it's predicted to gain under 8 meV more (16 in r²SCAN, after its first step), so distances may be a few hundredths of an Å off its own minimum, or still the last one's. One k-point can split bonds that should be equal, by as much as 6% for a soft centre in a narrow gap, and so a splitting of that size doesn't show a real distortion. A guest's move off its site may be false too. Orbitals are Kohn–Sham ones at the supercell's one k-point, which misses the band edges, and count from that functional's own valence-band top with no correction for the cell's charge, so they aren't transition levels. The nearest atoms needn't all be bonded.", "host_band_edges_on_r²SCAN's_structure_with_the_mean_potentials_aligned": {"r²SCAN": {"valence_band_top_eV": 0.0, "conduction_band_bottom_eV": 4.98}, "HSE06": {"valence_band_top_eV": -0.7, "conduction_band_bottom_eV": 5.09}}, "host_static_permittivity_in_r²SCAN_principal_values": [6.9, 6.9, 6.9], "r²SCAN": {"moments_and_shares": "within VASP's atomic spheres", "nearest_atoms_of_the_replaced_atom_Å": {"N": [1.56, 1.56, 1.56, 1.56]}, "by_charge": {"+1": {"no_atom_moved_in_this_functional": true, "nearest_atoms_Å": {"N": [1.51, 1.51, 1.51, 1.51]}, "guest_off_its_site_Å": 0.0, "largest_move_of_a_host_atom_Å": 0.06, "the_cell's_moment_μB": 0, "highest_filled_orbital": {"eV": -0.23, "percent_on_the_guest": 0}, "lowest_empty_orbital": {"eV": 5.55, "percent_on_the_guest": 4}}, "0": {"nearest_atoms_Å": {"N": [1.46, 1.46, 1.46, 2.04]}, "guest_off_its_site_Å": 0.31, "largest_move_of_a_host_atom_Å": 0.17, "the_cell's_moment_μB": 1, "moment_on_the_guest_μB": 0.44, "highest_filled_orbital": {"eV": 3.42, "percent_on_the_guest": 45}, "lowest_empty_orbital": {"eV": 5.28, "percent_on_the_guest": 35}}, "-1": {"nearest_atoms_Å": {"N": [1.48, 1.49, 1.49], "B": [1.65]}, "guest_off_its_site_Å": 0.66, "largest_move_of_a_host_atom_Å": 0.41, "the_cell's_moment_μB": 0, "highest_filled_orbital": {"eV": 1.94, "percent_on_the_guest": 28}, "lowest_empty_orbital": {"eV": 5.85, "percent_on_the_guest": 1}}}}, "HSE06": {"moments_and_shares": "Hirshfeld's and Voronoi's, in our DFT code", "nearest_atoms_of_the_replaced_atom_Å": {"N": [1.56, 1.56, 1.56, 1.56]}, "by_charge": {"+1": {"no_atom_moved_in_this_functional": true, "nearest_atoms_Å": {"N": [1.51, 1.51, 1.51, 1.51]}, "guest_off_its_site_Å": 0.0, "largest_move_of_a_host_atom_Å": 0.06, "the_cell's_moment_μB": 0, "highest_filled_orbital": {"eV": -0.26, "percent_on_the_guest": 0}, "lowest_empty_orbital": {"eV": 6.39, "percent_on_the_guest": 2}}, "-1": {"nearest_atoms_Å": {"N": [1.47, 1.48, 1.48], "B": [1.63]}, "guest_off_its_site_Å": 0.66, "largest_move_of_a_host_atom_Å": 0.44, "the_cell's_moment_μB": 0, "highest_filled_orbital": {"eV": 1.9, "percent_on_the_guest": 25}, "lowest_empty_orbital": {"eV": 6.68, "percent_on_the_guest": 0}}}}, "DD-RSH-CAM": {"moments_and_shares": "Hirshfeld's and Voronoi's, in our DFT code", "nearest_atoms_of_the_replaced_atom_Å": {"N": [1.56, 1.56, 1.56, 1.56]}, "by_charge": {"+1": {"no_atom_moved_in_this_functional": true, "nearest_atoms_Å": {"N": [1.51, 1.51, 1.51, 1.51]}, "guest_off_its_site_Å": 0.0, "largest_move_of_a_host_atom_Å": 0.06, "the_cell's_moment_μB": 0, "highest_filled_orbital": {"eV": -0.27, "percent_on_the_guest": 0}, "lowest_empty_orbital": {"eV": 7.18, "percent_on_the_guest": 2}}, "-1": {"nearest_atoms_Å": {"N": [1.47, 1.48, 1.48], "B": [1.62]}, "guest_off_its_site_Å": 0.67, "largest_move_of_a_host_atom_Å": 0.45, "the_cell's_moment_μB": 0, "highest_filled_orbital": {"eV": 1.88, "percent_on_the_guest": 24}, "lowest_empty_orbital": {"eV": 7.47, "percent_on_the_guest": 0}}}}}, "structure": {"host": {"relaxed_in": "r²SCAN", "relaxed_by": "our DFT code", "cell": {"a": 3.61}, "sites": [["B", "4a", 0, 0, 0], ["N", "4c", 0.25, 0.25, 0.25]], "starting_structure": "a measured one from the Crystallography Open Database"}, "defect_in_r²SCAN": {"supercell_vectors_Å": [[-7.219, 0.0, 7.219], [0.0, 7.219, 7.219], [-7.219, 7.219, 0.0]], "the_16_nearest_atoms_from_the_guest_by_charge_Å": {"+1": [["N", 0.87, 0.87, 0.87], ["N", 0.87, -0.87, -0.87], ["N", -0.87, 0.87, -0.87], ["N", -0.87, -0.87, 0.87], ["B", -0.02, -1.81, -1.81], ["B", -1.81, -1.81, -0.02], ["B", 1.81, 0.02, -1.81], ["B", -1.81, -0.02, -1.81], ["B", 0.02, 1.81, -1.81], ["B", 1.81, -1.81, 0.02], ["B", 1.81, -0.02, 1.81], ["B", 0.02, -1.81, 1.81], ["B", 1.81, 1.81, -0.02], ["B", -1.81, 1.81, 0.02], ["B", -0.02, 1.81, 1.81], ["B", -1.81, 0.02, 1.81]], "0": [["N", -0.74, -0.74, 1.02], ["N", -0.74, 1.02, -0.74], ["N", 1.03, -0.74, -0.74], ["N", 1.18, 1.18, 1.17], ["B", -1.65, -1.65, 0.16], ["B", -1.65, 0.16, -1.66], ["B", 0.16, -1.66, -1.66], ["B", -1.62, 0.19, 1.97], ["B", -1.62, 1.98, 0.19], ["B", 0.19, -1.62, 1.97], ["B", 1.98, -1.62, 0.19], ["B", 1.98, 0.19, -1.62], ["B", 0.19, 1.98, -1.62], ["N", -0.73, -2.54, -0.74], ["N", -2.54, -0.74, -0.74], ["N", -0.73, -0.73, -2.55]], "-1": [["N", 1.31, -0.48, -0.48], ["N", -0.59, -0.53, 1.26], ["N", -0.58, 1.26, -0.53], ["B", 0.11, -1.16, -1.17], ["B", -1.53, -1.44, 0.41], ["B", -1.53, 0.41, -1.44], ["N", 1.32, 1.39, 1.38], ["N", -0.61, -2.33, -0.47], ["N", -0.61, -0.47, -2.34], ["N", -2.41, -0.51, -0.51], ["B", 2.16, -1.39, 0.42], ["B", 2.17, 0.42, -1.39], ["B", 0.35, -1.39, 2.19], ["B", 0.35, 2.19, -1.39], ["B", -1.45, 2.19, 0.42], ["B", -1.45, 0.42, 2.19]]}}}, "notes": {"on all the methods": ["Charges from +1 to −1 were calculated, in a supercell of 128 atoms whose images lie 10.2 Å apart. There, at one mean-value k-point, away from Γ, VASP relaxed 35 defect structures with PBEsol, and then, with r²SCAN, the best at each charge that the defect held. A relaxation stops, often at its first step in the second functional, once it is predicted to gain under 4 meV more in the first or 8 meV in the second (16 after its first step), and that gain is counted. One that runs out of steps may have up to 50 meV left. The size correction (after Kumagai and Oba) uses a static permittivity of 6.9. Of the structures in PBEsol, 20 began from random distortions, at charges of +1, 0 and −1, and one of these came to no usable end. Where PBEsol left other forms near the best there, the lowest few were relaxed in r²SCAN too. Last, three in PBEsol began from the best structure of a nearby charge. That stage, with its finds carried to nearby charges, lowered the first supercell's own state by 0.09 eV at −1.", "Only the nearest neighbours are listed, so longer bonds may be left out.", "Every value leaves out spin–orbit coupling, which in r²SCAN hardly changes the host's gap.", "The host was relaxed with its symmetry kept. On a coarser k-mesh that both codes took, VASP's gap with the supercell's PAW files differs from our DFT code's in HSE06 by −0.008 eV (−0.1%), and in DD-RSH-CAM by −0.005 eV (−0.1%).", "DD-RSH-CAM's share of exact exchange comes from the electronic permittivity in r²SCAN, and wasn't made self-consistent. Fitted to the screening in the random-phase approximation on r²SCAN's bands, its inverse range is 1.65 Å⁻¹.", "The search can still miss a lower structure. In 91 settled defects of a random sample, twelve further random starting structures at each charge that they held lowered the least energy at some Fermi level by over 0.1 eV in 11, in r²SCAN's first supercell. The median of those falls was 0.4 eV (17% of the gap), and the largest 1.9 eV. Counting unstable charges too, 27 of 424 states fell by over 0.1 eV. This record's values include no such further random structures.", "At a charge of −1, the stage with random starts replaced the search's earlier state, for a gain of under 0.5 eV. That earlier state didn't go on to any larger supercell or hybrid, where it could be the lower. ", "To scale any error here, 0.1 eV is 1.7% of this crystal's gap in HSE06. The tests and other runs of ours that the methods' notes cite mostly used earlier builds of the programs."], "on r²SCAN": ["Aligned by the mean electrostatic potential, HSE06's valence-band top lies 0.70 eV below r²SCAN's, and its conduction-band bottom 0.11 eV above r²SCAN's, whose gap is 4.98 eV with the supercell's settings. Unless it is said below, a deep level stays put while those edges move, so its depth changes by that edge's shift.", "With r²SCAN, VASP also relaxed the states that are stable or nearly so in a larger supercell, of 280 atoms whose images lie 13.0 Å apart, and corrected them likewise. That changed their energies by −0.03 eV at +1, −0.02 eV at 0 and −0.09 eV at −1. The results include those changes, while the structures and the relaxation that follows a capture are the first cell's. Any other charge takes the change of the nearest one that was repeated. Counting from the valence-band top, the first cell alone gave (+1/0) at 5.21 eV; (0/−1) at 5.34 eV.", "At a charge of +1, it has 4 N at 1.51 Å, where B had 4 N at 1.56 Å. At a charge of 0, with one unpaired electron and 56% of the atoms' spin on one C, it has 3 N at 1.46 Å, where B had 4 N at 1.56 Å (of which 1 N is now 2.04 Å away), and lies 0.3 Å off the site. At a charge of −1, it has 3 N at 1.48 Å and 1 B at 1.65 Å, where B had 4 N at 1.56 Å (of which 1 N is now 2.36 Å away), and lies 0.7 Å off the site.", "At a charge of 0 the defect can capture a hole from the valence-band top, which frees 5.22 eV. The atoms then move, by 1.5 amu^½ Å in mass-weighted distance, and give 1.93 eV to phonons, so the emission peaks at 3.29 eV. Of that relaxation, 0.17 eV is the correction for the cell's size, mostly for the ions' polarisation beyond it. The motion and its forces are only those within the cell. By the forces that set off that motion, the phonons' mean energy is 80 meV, and so the Huang–Rhys factor is 24. That makes the band 0.92 eV wide at half its height in the cold, and 0.97 eV at 300 K. The two states' parabolas cross 1.4 eV up, which is the classical barrier to capture without light. Any error in HSE06's gap passes into these energies. Stiff modes rule the phonons' mean energy, so the Huang–Rhys factor is a lower bound. In our tests of an earlier version of this method in GaN, emission peaks were 0.15 to 0.9 eV too low, or 4 to 26% of its gap.", "N₂ is taken as no richer than at 1000 K and 1 bar, and all else is at 0 K.", "The charge 0 is stable by only 0.02 eV, which is within this method's error, so it may not be stable at all. HSE06 often makes so wide a gap too narrow, by a few tenths of an eV or, in the widest, by over 2 eV, so levels may lie further from one edge or both than is given, and one just inside the true gap may be missed. The edges' error also passes into the formation energies of charged states, and of those with a shallow or localised carrier.", "The chemical potentials rest on energies at 0 K in r²SCAN, by our DFT code, of the elements, the host and any competing phases, each relaxed within its symmetry and searched for lower magnetic states in small cells. Those phases were picked from lists of known and predicted crystals by earlier calculations and learned potentials' estimates, so one may have been missed. Unmeasured cells that seem to be only the host with a little of the guest weren't counted."], "on HSE06": ["Our DFT code then relaxed the perfect cell and three of the defect's structures in HSE06, on the same lattice. The perfect cell's atoms hardly moved. The valence-band top is the perfect cell's highest level, moved by HSE06's step from its k-point to the true top, and the gap of 5.8 eV is HSE06's by our DFT code.", "At each structure's end our DFT code searched for a lower electronic state, with the net spin free. The atoms were held in that search, so it can miss a state that is lower only once they have moved. For the states that count it found none more than 0.03 eV lower.", "With r²SCAN, VASP also relaxed the states that are stable or nearly so in a larger supercell, of 280 atoms whose images lie 13.0 Å apart, and corrected them likewise. That changed their energies by −0.03 eV at +1, −0.02 eV at 0 and −0.09 eV at −1. HSE06 wasn't run in that cell, and its energies at those charges are given the same changes. Any other charge takes the change of the nearest one that was repeated.", "As the Fermi level rises through the gap, the defect's charge goes from +1 to −1. (+1/−1) lies 5.15 eV above the valence-band top and 0.64 eV below the conduction-band bottom. It takes more than one electron at once (negative U), and there the charge 0 lies 0.12 eV higher.", "Counting from the valence-band top, the study from r²SCAN's energies, in the same gap, has (+1/0) at 5.22 eV; (0/−1) at 5.26 eV.", "At a charge of +1, it has 4 N at 1.51 Å, where B had 4 N at 1.56 Å. At a charge of −1, it has 3 N at 1.48 Å and 1 B at 1.63 Å, where B had 4 N at 1.56 Å (of which 1 N is now 2.36 Å away), and lies 0.7 Å off the site.", "The defect's own relaxation in HSE06 gained 0.00 eV at +1, 0.01 eV at 0 and 0.02 eV at −1.", "The following capture's numbers are only for information, and aren't settled, since one of its two states isn't counted as stable. At a charge of −1 the defect can capture a hole from the valence-band top, which frees 5.03 eV. The atoms then move, by 2.1 amu^½ Å in mass-weighted distance, and give 3.02 eV to phonons, so the emission peaks at 2.01 eV. Of that relaxation, 0.17 eV is the correction for the cell's size, mostly for the ions' polarisation beyond it. The motion and its forces are only those within the cell. By the forces that set off that motion, the phonons' mean energy is 68 meV, and so the Huang–Rhys factor is 44. That makes the band 1.07 eV wide at half its height in the cold, and 1.15 eV at 300 K. The two states' parabolas cross 0.33 eV up, which is the classical barrier to capture without light. Any error in HSE06's gap passes into these energies. This capture is at the level (0/−1), 5.03 eV above the valence-band top and 0.76 eV below the conduction-band bottom. That isn't among the levels above, since the state at a charge of 0 misses being stable by 0.12 eV where it comes nearest. In that state, with one unpaired electron and 63% of the atoms' spin on one C and one N, it has 3 N at 1.46 Å, where B had 4 N at 1.56 Å (of which 1 N is now 2.04 Å away), and lies 0.3 Å off the site.", "HSE06 often makes so wide a gap too narrow, by a few tenths of an eV or, in the widest, by over 2 eV, so levels may lie further from one edge or both than is given, and one just inside the true gap may be missed."], "on DD-RSH-CAM": ["Our DFT code then relaxed the perfect cell and three of the defect's structures in DD-RSH-CAM, on the same lattice. The perfect cell's atoms hardly moved. The valence-band top is the perfect cell's highest level, moved by DD-RSH-CAM's step from its k-point to the true top, and the gap of 6.5 eV is DD-RSH-CAM's by our DFT code. DD-RSH-CAM's share of exact exchange falls from 100% at short range to 22% at long range, which is the inverse of the crystal's electronic permittivity, and is half way between at 0.3 Å.", "At each structure's end our DFT code searched for a lower electronic state, with the net spin free. The atoms were held in that search, so it can miss a state that is lower only once they have moved. For the states that count it found none more than 0.03 eV lower.", "With r²SCAN, VASP also relaxed the states that are stable or nearly so in a larger supercell, of 280 atoms whose images lie 13.0 Å apart, and corrected them likewise. That changed their energies by −0.03 eV at +1, −0.02 eV at 0 and −0.09 eV at −1. DD-RSH-CAM wasn't run in that cell, and its energies at those charges are given the same changes. Any other charge takes the change of the nearest one that was repeated.", "As the Fermi level rises through the gap, the defect's charge goes from +1 to −1. (+1/−1) lies 5.65 eV above the valence-band top and 0.90 eV below the conduction-band bottom. It takes more than one electron at once (negative U), and there the charge 0 lies 0.12 eV higher.", "Counting from the valence-band top, the study from r²SCAN's energies, in HSE06's gap of 5.8 eV, has (+1/0) at 5.22 eV; (0/−1) at 5.26 eV. That puts (+1/0) 0.57 eV and (0/−1) 0.53 eV below HSE06's conduction-band bottom.", "At a charge of +1, it has 4 N at 1.51 Å, where B had 4 N at 1.56 Å. At a charge of −1, it has 3 N at 1.48 Å and 1 B at 1.62 Å, where B had 4 N at 1.56 Å (of which 1 N is now 2.37 Å away), and lies 0.7 Å off the site.", "The defect's own relaxation in DD-RSH-CAM gained 0.00 eV at +1, 0.01 eV at 0 and 0.03 eV at −1.", "The following capture's numbers are only for information, and aren't settled, since one of its two states isn't counted as stable. At a charge of −1 the defect can capture a hole from the valence-band top, which frees 5.52 eV. The atoms then move, by 2.1 amu^½ Å in mass-weighted distance, and give 3.14 eV to phonons, so the emission peaks at 2.38 eV. Of that relaxation, 0.17 eV is the correction for the cell's size, mostly for the ions' polarisation beyond it. The motion and its forces are only those within the cell. By the forces that set off that motion, the phonons' mean energy is 71 meV, and so the Huang–Rhys factor is 45. That makes the band 1.11 eV wide at half its height in the cold, and 1.18 eV at 300 K. The two states' parabolas cross 0.45 eV up, which is the classical barrier to capture without light. Any error in DD-RSH-CAM's gap passes into these energies. This capture is at the level (0/−1), 5.52 eV above the valence-band top and 1.02 eV below the conduction-band bottom. That isn't among the levels above, since the state at a charge of 0 misses being stable by 0.12 eV where it comes nearest. In that state, with one unpaired electron and 65% of the atoms' spin on one C and one N, it has 3 N at 1.45 Å, where B had 4 N at 1.56 Å (of which 1 N is now 2.04 Å away), and lies 0.3 Å off the site."]}, "run_times": ["HSE06 single point, with a search for lower states, in our DFT code, 2 runs (128 atoms): 215 to 360 s each on 8 vCPUs (AMD EPYC, Intel Xeon).", "HSE06 relaxation, with a search for lower states, in our DFT code, 4 runs (128 atoms): 81 to 610 s each on 8 vCPUs (AMD EPYC, Intel Xeon).", "HSE06 band edges of the host in our DFT code (2 atoms): 5 s on 16 vCPUs (AMD EPYC).", "DD-RSH-CAM single point, with a search for lower states, in our DFT code, 2 runs (128 atoms): 271 to 488 s each on 8 vCPUs (AMD EPYC, Intel Xeon).", "DD-RSH-CAM relaxation, with a search for lower states, in our DFT code, 4 runs (128 atoms): 178 to 952 s each on 8 vCPUs (AMD EPYC, Intel Xeon).", "DD-RSH-CAM band edges of the host in our DFT code (2 atoms): 8 s on 16 vCPUs (AMD EPYC).", "HSE06 single point of a reference in our DFT code, 2 runs (4 to 12 atoms): 19 to 26 s each on 8 vCPUs (AMD EPYC).", "r²SCAN single point, with a search for lower states, in our DFT code, 4 runs (128 atoms): 38 to 84 s each on 8 vCPUs (AMD EPYC, Intel Xeon).", "r²SCAN single point of a reference in our DFT code, 2 runs (4 to 12 atoms): 3 to 4 s each on 8 vCPUs (AMD EPYC).", "G₀W₀ of the host in our DFT code (2 atoms): 7 s on 16 vCPUs (AMD EPYC).", "G₀W₀ of a doped supercell in our DFT code (128 atoms): 141 s on 16 vCPUs (Intel Xeon)."]}